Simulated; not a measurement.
{"formula": "Na2AgAs", "space_group": "Cmcm", "property": "dielectric response", "method": {"name": "r²SCAN perturbation theory, at 0 K", "program": "dft", "known_error": "In our tests against measurements, in r²SCAN, electronic permittivities over 5, in transition metals' compounds, were typically 16% too high (12 crystals), and static ones under 20 in those compounds were 13% off (10, mostly measured at room temperature)."}, "notes": ["In our tests on crystals that have gaps under 1.5 eV and no Pb or Bi, the electronic permittivity was up to 40% off.", "The indices and the reflectance, at normal incidence, hold well below the gap and above the vibrations, and the polarisability is by Clausius and Mossotti's relation. A single permittivity is a mean over directions, and the single index and the reflectance follow from the mean electronic permittivity. The principal indices are listed lowest first, and the birefringence is their spread.", "Tensors have x along a and y in the plane of a and b, and a Born tensor is that of the atom at its site's listed position, with a row for each direction of the field.", "The listed frequencies are harmonic, at Γ and transverse, with each degenerate set given once. Stability away from Γ wasn't calculated.", "The remaining notes are on the crystal's structure and ground state.", "A measured crystal that otherwise matches it is reported with a distortion to a lower symmetry, which the calculated one lacks."], "caution": "Some of these results are doubtful; see the notes after them.", "values": {"static_permittivity": 16.5, "electronic_permittivity": 9.47, "ionic_permittivity": 6.98, "refractive_index": 3.08, "principal_refractive_indices": [2.606, 3.042, 3.517], "birefringence": 0.911, "reflectance_below_the_gap": 0.26, "electronic_polarisability_Å3_per_formula_unit": 16.0, "static_permittivity_tensor": [[10.6, 0, 0], [0, 15.8, 0], [0, 0, 23.0]], "electronic_permittivity_tensor": [[6.79, 0, 0], [0, 9.25, 0], [0, 0, 12.4]], "born_charges_e": [{"site": "Na", "mean": 1.15, "tensor": [[1.19, -0.02, 0], [0.15, 1.15, 0], [0, 0, 1.11]]}, {"site": "Ag", "mean": 0.38, "tensor": [[-0.46, 0, 0], [0, 0.78, -0.51], [0, -1.42, 0.81]]}, {"site": "As", "mean": -2.68, "tensor": [[-1.93, 0, 0], [0, -3.08, 0], [0, 0, -3.03]]}], "infrared_active_frequencies_cm-1": [66, 83, 88, 117, 139, 140, 168, 179, 182, 243], "permittivity_that_each_adds": [0.03, 0.0, 2.74, 1.29, 0.45, 0.62, 0.82, 0.78, 0.01, 0.26], "other_optical_frequencies_cm-1": [63, 89, 111, 115, 122, 130, 132, 162, 163, 177, 210], "highest_polar_longitudinal_frequency_cm-1": 255}, "structure": {"cell": {"a": 8.776, "b": 7.395, "c": 5.595}, "sites": [["Na", "8g", 0.1765, 0.355, 0.25], ["Ag", "4a", 0, 0, 0], ["As", "4c", 0, 0.7135, 0.25]], "relaxed_in": "r²SCAN", "starting_structure": "a measured one from the Crystallography Open Database"}, "ground_state": {"method": "r²SCAN", "program": "dft", "energy_above_hull_meV_per_atom": 0, "magnetic_order": "none"}, "notes_on_the_results": {"notes": ["The k-mesh may be coarse for the vibrations. It wasn't refined further, since a small error in their forces would change the static permittivity by under 4%.", "The least direct gap is only 1.04 eV in r²SCAN, whose gaps are usually too narrow, so the electronic permittivity and the figures that grow with it may be too large. In our tests r²SCAN's ε∞ was 7% above measurement in GaAs, but 29% in Cu₂O, whose band edge has d states.", "Of the 6.98 that the ions add to the mean permittivity, 2.74 comes from the vibration at 88 cm⁻¹ (kinetic energy 76% Na and 14% Ag), 1.29 from that at 117 cm⁻¹ (74% Na and 24% Ag) and 0.82 from that at 168 cm⁻¹ (70% Na and 30% As). The polar vibrations' mean frequency, weighted by what each adds and taken over inverse squares, is 111 cm⁻¹.", "The lowest optical vibration's kinetic energy is 100% Ag, and the highest one's 53% Ag and 38% As.", "The structure's symmetry forbids piezoelectricity.", "The remaining notes are on the crystal's structure and ground state.", "The crystal's relaxation began in space group C222_1 with 8 atoms in the primitive cell, and ended within 0.03 Å of the higher symmetry of space group Cmcm.", "At its size, the gap in r²SCAN is typically 20 to 40% too narrow, by our tests, and can be under half the real one."]}, "run_times": {"this_property": ["r²SCAN DFPT Γ-point phonons, permittivity and Born charges with their ground state (8 atoms, 144 k-points, 480-point k-mesh for the density and further k-points of its own for the field's response): 60 s on 16 vCPUs (Intel Xeon)."]}}